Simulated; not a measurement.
{"formula": "Li2SrGeS4", "space_group": "I-42m", "property": "core-level binding energy in X-ray photoemission", "of": {"line": "Sr 3d5/2"}, "method": {"name": "HSE06 without the valence electrons' spin–orbit coupling, with a core electron taken out of one atom in a supercell of 32 atoms, and the valence electrons relaxed (ΔSCF)", "program": "dft", "known_error": "In our tests without moments, this calculation in HSE06 put 15 measured lines of elements past Ti too low by 0.4 to 2.8 eV, so only differences between one element's crystals should be set against measurements."}, "notes": ["The hole leaves the supercell charged. The DFT code adds 0.52 eV for its periodic images, with the electrons' permittivity of 4.5 to 4.6 that it gives in r²SCAN.", "Counted from the valence band's top, an energy tells as much of that top as of the atom's charge, and a spectrum that is counted from the Fermi level would lie higher.", "The energies are the calculation's own, with no measured line to set their scale. In the supercell, the DFT code's search for a lower state of the electrons was off. Satellites, vibrations and surfaces are left out.", "The remaining notes are on the crystal's structure and ground state.", "The gap in r²SCAN is typically 20 to 30% too narrow, by our tests."], "values": {"binding_energy_from_the_valence_band_top_eV": 131.43, "counted_from": "the valence band's top"}, "structure": {"cell": {"a": 6.56, "c": 7.822}, "sites": [["Li", "4d", 0, 0.5, 0.25], ["Sr", "2a", 0, 0, 0], ["Ge", "2b", 0, 0, 0.5], ["S", "8i", 0.1959, 0.1959, 0.3379]], "relaxed_in": "r²SCAN", "starting_structure": "a measured one from the Crystallography Open Database"}, "ground_state": {"method": "r²SCAN", "program": "dft", "energy_above_hull_meV_per_atom": 0, "magnetic_order": "none"}, "notes_on_the_results": {"notes": ["The same calculation in plain r²SCAN gives 133.20 eV. Part of that difference is the core's own, and alike in all of the element's crystals."]}, "run_times": {"this_property": ["HSE06 single point (8 atoms, 32 k-points): 10 s on 16 vCPUs (AMD EPYC).", "r²SCAN DFPT permittivity and Born charges with their ground state (8 atoms, 5×5×5 k-mesh, 5×5×5 k-mesh for the density and further k-points of its own for the field's response): 7 s on 16 vCPUs (AMD EPYC).", "pydefect, image-charge correction: 1 s on 4 vCPUs (AMD EPYC).", "HSE06 ΔSCF core-level binding energy from a ground state and a spin-polarised core-hole run (32 atoms, 2×2×2 k-mesh): 3.4 min on 16 vCPUs (AMD EPYC).", "r²SCAN single point (8 atoms, 32 k-points): 6 s on 4 vCPUs (AMD EPYC).", "r²SCAN ΔSCF core-level binding energy from a ground state and a spin-polarised core-hole run (32 atoms, 2×2×2 k-mesh): 14 s on 16 vCPUs (AMD EPYC).", "Together these used 63 vCPU-minutes."]}}